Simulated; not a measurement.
{"title": "CH₃* → CH₃(g), at a surface N adatom on otherwise H-covered InN(0001)-2×2 with N adatoms", "sort": "desorption of a radical", "process": "epitaxy on InN from the vapour, or its doping, pretreatment or contamination", "equation": "CH₃* → CH₃(g)", "surface": "H-covered InN(0001)-2×2 with N adatoms: the face that ends in In, with one adatom over a hollow and one rest atom in each 2×2 unit. Each dangling bond bears H, except at the reacting site. The site is an adatom and the nearest rest atom (N and In), of which the first bears CH₃ and the second H. The step takes place at the first of those two atoms. In the equation, * marks a group on the surface.", "series": [{"series": "desorption of a radical, as the crystal changes (reaction: CH₃* → CH₃(g); face: (0001)-2×2 with N adatoms; cover of the other sites: H; other atom's group: H; at a surface N adatom)", "what_changes": "the crystal", "here": "InN"}, {"series": "desorption of a radical, as the face changes (reaction: CH₃* → CH₃(g); crystal: InN; cover of the other sites: H; other atom's group: H)", "what_changes": "the face", "here": "(0001)-2×2 with N adatoms, at a surface N adatom"}, {"series": "desorption of a radical, as the reaction changes (crystal: InN; face: (0001)-2×2 with N adatoms; cover of the other sites: H; other atom's group: H)", "what_changes": "the reaction", "here": "CH₃* → CH₃(g), at a surface N adatom"}], "method": {"slab": "The slab has 8 atomic layers, and was built at the bulk's r²SCAN+rVV10 lattice constants. Its lowest two layers are held, as is the underside's ending of H on three dangling bonds in four and BF₃ on the fourth. The top's reconstruction and cover were chosen, and weren't tested against others. For this record DFT relaxed all but the 45 held atoms of the slab's 129 (In₄₈B₃CH₁₇N₅₁F₉), in a periodic cell of 12.25 by 12.25 Å at 120° (1.30 nm²) that is 27.5 Å high.", "dft": "Plane-wave PAW DFT in our DFT code, with a cutoff of 570 eV (around which the plane waves fade out), a 2×2 mesh of k-points shifted from Γ by 0.5 and 0.5 of a step, Gaussian smearing of 0.02 eV and a dipole correction. Each gas is one molecule in a box, at the same cutoff. Structures were converged on r²SCAN+rVV10's own forces, to 0.03 eV/Å unless a doubt says otherwise, by our optimiser, in which a learned potential only chooses the next point. Each energy is then a single point with a search for lower electronic states, magnetic ones included. The values in HSE06-D3(BJ), rev-vdW-DF2 and RPBE are such single points on r²SCAN+rVV10's structures, and not those methods' own minima or saddles. RPBE has no dispersion term, so can put a state that dispersion binds, as it does a large adsorbed molecule, far too high.", "search": "Where a state's sites or forms were searched, that was done with the potential PET-MAD (PET-MAD-S 1.6, learned from r²SCAN without spin), with D3(BJ) added. DFT relaxed the lowest few, and its lowest is given, passing over any that were seen to have split or swapped atoms. A lower form may exist."}, "known_errors": ["Too few measurements were found to check this sort of step. Against the measured barrier to methyl's desorption from GaAs(001), whose face and coverage needn't be ours, r²SCAN+rVV10 was 0.37 eV too low (19% of its size). On the same structures the error was 0.26 eV (13%) in HSE06-D3(BJ), 0.36 eV (18%) in rev-vdW-DF2, 0.74 eV (38%) in RPBE.", "On our structures, mostly of non-metals, VASP's single points repeated 133 of r²SCAN+rVV10's barriers to 0.008 eV on average (1% of their mean size), and 159 reaction energies to 0.012 eV (1%). A finer k-mesh moved such values by under 0.01 eV on average (under 1%), and by 0.17 eV at most.", "Energies are electronic ones, extrapolated to no smearing, with no zero-point, thermal or entropy terms and no spin–orbit coupling. They hold for this slab and coverage, and the slab's size wasn't varied for this case."], "values": [{"quantity": "desorption energy", "definition": "The energy that it takes to break the N–C bond and carry the radical to the gas, with the surface relaxed before and after. No path between the two was calculated.", "eV": {"r²SCAN+rVV10": 3.61, "HSE06-D3(BJ)": 3.93, "rev-vdW-DF2": 3.85, "RPBE": 3.41}, "agreement": "The slab's 3 methods with dispersion agree on the sign, and span 0.32 eV, or 9% of r²SCAN+rVV10's value. RPBE, without dispersion, has the same sign as r²SCAN+rVV10."}], "states": {"about": "All of these are r²SCAN+rVV10's, unless a key names another method. An atom's number is its place in the cell, and a bonded neighbour is any atom within about 1.3 times the sum of the covalent radii, which at a saddle can be a mere contact. Atoms' moments are Hirshfeld's. A slab's gap and edges are those of the whole thin slab at its k-points, surface states and underside included, so they aren't the material's own. Those points omit Γ, so they can overstate even the slab's gap, and serve only to compare states. Where a molecule has no bound empty level, its LUMO is a state of its box. The dipole is the whole cell's, and is positive where its positive end is on top.", "each": [{"state": "the surface before", "formula": "In₄₈B₃CH₁₇N₅₁F₉", "forms_relaxed_by_dft": 2, "bonded_neighbours_Å": {"N119": "C126 1.47, In10 2.28, In7 2.28, In6 2.28", "C126": "H127 1.10, H129 1.10, H128 1.10, N119 1.47"}, "bader_charges_e": {"N119": -1.26, "C126": 0.38}, "gap_eV": {"r²SCAN+rVV10": 1.16, "HSE06-D3(BJ)": 1.77}, "band_edges_from_the_vacuum_eV": {"r²SCAN+rVV10": {"highest_filled": -5.23, "lowest_empty": -4.07}, "HSE06-D3(BJ)": {"highest_filled": -5.63, "lowest_empty": -3.86}}, "dipole_e_Å": 1.78, "positions_Å": "In6 4.00 3.69 17.30; In7 1.19 5.31 17.30; In10 4.00 6.93 17.30; N119 3.07 5.31 18.60; C126 3.07 5.31 20.06; H127 4.08 5.32 20.47; H128 2.55 6.19 20.47; H129 2.56 4.43 20.47"}, {"state": "the surface after", "formula": "In₄₈B₃N₅₁H₁₄F₉", "forms_relaxed_by_dft": 2, "bonded_neighbours_Å": {"N119": "In10 2.24, In6 2.24, In7 2.24"}, "bader_charges_e": {"N119": -1.04}, "moments_muB": {"cell": 1.0, "N119": 0.83}, "gap_eV": {"r²SCAN+rVV10": 1.14, "HSE06-D3(BJ)": 1.73}, "band_edges_from_the_vacuum_eV": {"r²SCAN+rVV10": {"highest_filled": -5.45, "lowest_empty": -4.32}, "HSE06-D3(BJ)": {"highest_filled": -5.81, "lowest_empty": -4.08}}, "dipole_e_Å": 1.61, "positions_Å": "In6 4.01 3.67 17.30; In7 1.17 5.31 17.30; In10 4.01 6.95 17.31; N119 3.07 5.31 18.50"}, {"state": "CH₃ in the gas", "formula": "CH₃", "bonded_neighbours_Å": {"C1": "H2 1.08, H4 1.08, H3 1.08"}, "bader_charges_e": {"C1": -0.1}, "moments_muB": {"molecule": 1.0, "C1": 0.82}, "homo_lumo_gap_eV": {"r²SCAN+rVV10": 3.84, "HSE06-D3(BJ)": 4.4}}]}, "run_times": ["relaxations with the learned potential PET-MAD and D3(BJ), 2 runs (125 to 129 atoms): 30 to 89 s each on 8 vCPUs (AMD EPYC, Intel Xeon).", "r²SCAN+rVV10 relaxation in our DFT code, with the learned potential PET-MAD choosing the steps, 4 runs (125 to 129 atoms): 382 to 583 s each on 16 vCPUs (AMD EPYC, Intel Xeon).", "r²SCAN+rVV10 single point in our DFT code, with a search for lower electronic states, 4 runs (125 to 129 atoms): 191 to 730 s each on 16 vCPUs (AMD EPYC, Intel Xeon).", "rev-vdW-DF2 single point in our DFT code, with a search for lower electronic states, 2 runs (125 to 129 atoms): 253 to 392 s each on 16 vCPUs (AMD EPYC, Intel Xeon).", "RPBE single point in our DFT code, with a search for lower electronic states, 2 runs (125 to 129 atoms): 203 to 596 s each on 16 vCPUs (AMD EPYC, Intel Xeon).", "HSE06-D3(BJ) single point in our DFT code, with a search for lower electronic states (129 atoms): 1,470 s on 16 vCPUs (AMD EPYC).", "HSE06-D3(BJ) single point in our DFT code, with a search for lower electronic states (125 atoms): 40 s on one H100.", "r²SCAN+rVV10 relaxation of a molecule in our DFT code, with the learned potential PET-MAD choosing the steps (4 atoms): 54 s on 8 vCPUs (AMD EPYC).", "r²SCAN+rVV10 single point of a molecule in our DFT code, with a search for lower electronic states (4 atoms): 43 s on 8 vCPUs (AMD EPYC).", "rev-vdW-DF2 single point of a molecule in our DFT code, with a search for lower electronic states (4 atoms): 28 s on 8 vCPUs (AMD EPYC).", "RPBE single point of a molecule in our DFT code, with a search for lower electronic states (4 atoms): 18 s on 8 vCPUs (AMD EPYC).", "HSE06-D3(BJ) single point of a molecule in our DFT code, with a search for lower electronic states (4 atoms): 21 s on 8 vCPUs (AMD EPYC).", "ωB97M-V single point of a molecule in our DFT code, with a search for lower electronic states (4 atoms): 45 s on 8 vCPUs (AMD EPYC)."]}